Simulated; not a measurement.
{"formula": "SrVF6", "space_group": "P-1", "property": "relaxed structure and formation energy", "method": {"name": "r²SCAN+U (U = 1 eV on V)", "program": "dft", "known_error": "On oxides and halides with a U in our tests, it missed measured formation enthalpies by 0.03 eV per atom and volumes by 1% on average. Its competing phases and elements may have used any of our builds. Put on one zero, their energies agreed within 0.13 meV per atom in nine of ten, but about one magnetic run in fifty ended in another state."}, "notes": ["A learned potential took the relaxation's first steps, and DFT finished it. No distortion of lower symmetry was looked for, except any that an order of spins or orbitals brings, so the crystal may be unstable against one.", "The hull is built from a list of measured and predicted phases of these elements, in the same method. Most of those were relaxed by a learned potential and then loosely by DFT, which in a few left the potential's cell as it was.", "The energies of the metals with a U, and of O₂, F₂ and Cl₂, each have a shift that is fitted to measured formation enthalpies.", "In our tests on fluorides of Cr and Co, the method favoured the metal's higher valence by about 0.2 eV per metal atom, which bears on the energy above the hull.", "A label such as F1 counts that element's sites, in the structure's order.", "The formation energy is relative to fcc Sr (ferromagnetic in r²SCAN, unlike the real metal; the moments lower that metal by about 8 meV per Sr atom), V's fitted energy and F₂'s fitted energy.", "In our tests on five chlorides and bromides, the gap in r²SCAN with a U was up to 1.5 eV too narrow. We have tested no fluoride, whose gap may be several eV too narrow.", "r²SCAN+U can choose the wrong magnetic order, or give one to a crystal that really has none.", "A U can give moments to a compound with one d electron that really has none, as it does the metal SrVO₃, and VO₂, whose ions really pair.", "With a U, an order of the d orbitals can distort a crystal far more than it really does."], "caution": "Some of these results are doubtful; see the notes after them.", "values": {"formation_energy_eV_per_atom": -3.523, "energy_above_hull_meV_per_atom": 0, "band_gap_eV": 1.36, "gap_is_direct": false, "least_direct_gap_eV": 1.42, "density_g_per_cm3": 4.19, "volume_Å3_per_atom": 12.5, "magnetic_order": "ferromagnetic", "kind_of_order_is_decided_in_this_method": false, "net_moment_μB_per_formula_unit": 1.0, "dimensions_of_bonding": 3, "is_polar": false, "nearest_neighbours_Å": {"V–F": 1.81, "Sr–F": 2.64}, "neighbours": {"Sr": "12 F at 2.64 to 2.83 Å [distorted SrF₁₂ cuboctahedron]", "V": "6 F (2 at 1.81 and 4 at 1.86 Å) [VF₆ octahedron, angles 86 to 94°]", "F1": "1 V at 1.81 Å and 2 Sr at 2.69 and 2.83 Å", "F2": "1 V at 1.86 Å and 2 Sr at 2.65 and 2.71 Å", "F3": "1 V at 1.86 Å and 2 Sr at 2.64 and 2.72 Å"}, "shortest_distances_of_other_pairs_Å": {"Sr–V": 3.44}, "lowest_mixture_of_other_formulas": [{"formula": "Sr2VF7", "space_group": "P2_1/c", "share_of_atoms": 0.5, "formation_energy_eV_per_atom": -3.856, "structure_is_by_analogy": true}, {"formula": "SrV2F12", "space_group": "P-1", "share_of_atoms": 0.375, "formation_energy_eV_per_atom": -3.122, "structure_is_by_analogy": true}, {"formula": "VF4", "space_group": "P2_1/c", "share_of_atoms": 0.125, "formation_energy_eV_per_atom": -2.985}], "energy_above_that_mixture_meV_per_atom": -51}, "structure": {"cell": {"a": 4.626, "b": 4.646, "c": 4.819, "alpha": 98.12, "beta": 98.09, "gamma": 98.47}, "sites": [["Sr", "1a", 0, 0, 0], ["V", "1h", 0.5, 0.5, 0.5], ["F", "2i", 0.1886, 0.2582, 0.5767], ["F", "2i", 0.2504, 0.5717, 0.1878], ["F", "2i", 0.4251, 0.8165, 0.747]], "relaxed_in": "r²SCAN+U (U = 1 eV on V)", "before_relaxation": {"source": "a calculated one, made by putting other elements into a structure from the Materials Project or the Crystallography Open Database and relaxing it with the learned potential PET-OMat", "space_group": "R-3", "cell": {"a": 6.021, "c": 14.935}, "sites": [["Sr", "3a", 0, 0, 0], ["V", "3b", 0, 0, 0.5], ["F", "18f", 0.0451, 0.4719, 0.2393]]}}, "notes_on_the_results": {"notes": ["The lowest orders that were compared lie within 1 meV per magnetic atom of each other, so in this method the crystal would order only below about 10 K, if at all, unless other pairs of spins couple more strongly.", "The crystal's relaxation moved far from the starting structure.", "The crystal's relaxation began in space group R-3 with 8 atoms in the primitive cell, and didn't keep that symmetry.", "Through its 12 F, Sr shares faces with 2 V, edges with 6 Sr, and corners with 6 V. Through its 6 F, V shares faces with 2 Sr, and corners with 6 Sr.", "Another structure of this formula, one built by analogy with a form of SrCrF₆, in space group R-3m, lies 3 meV per atom above the crystal, which counts as a tie, and has nearly the same volume.", "The magnetic order is undecided, since the lowest states are too close to rank with confidence.", "The gap depends on the order: in r²SCAN+U and on the same k-points, another state, with opposed spins and no net moment, has a gap that is 0.11 eV wider.", "Occupations of the d shells' natural orbitals, out of 1 for each spin, with U = 1 eV on V: V, majority 0.99, 0.31, 0.27, 0.19 × 2 and minority 0.27, 0.26, 0.16 × 2, 0.12.", "The electrons with a U may settle in several states, and this is the lowest that a search found in this cell. The orbitals with a U have less symmetry than the starting structure, and the atoms were free to follow.", "The band gap is indirect, from the zone-boundary point k = (0, 0.5, 0) to the zone-boundary point k = (0.5, −0.5, 0). Both edges of the gap belong to the majority spin. The least direct gap within one spin lies at the zone-boundary point k = (0.5, −0.5, 0). Here k is in the reciprocal axes of the conventional cell."]}, "run_times": {"relaxation_and_ground_state": ["r²SCAN+U single point, 3 runs (8 atoms, spin-polarised): from 7 s (4×4×4 k-mesh) to 10 s (5×5×5 k-mesh, light settings) on 4 vCPUs (AMD EPYC), summing to 25 s.", "r²SCAN+U search for the lowest filling of the orbitals, 3 runs (8 atoms, spin-polarised, light settings): from 7 s (24 k-points) to 54 s (16 k-points) on 4 vCPUs (AMD EPYC), summing to 71 s.", "r²SCAN+U single point, 19 runs: from 4 s (8 atoms, 64 k-points, light settings) to 20 s (16 atoms, 64 k-points, spin-polarised, light settings) on 4 vCPUs (AMD EPYC), summing to 3.6 min.", "r²SCAN+U single point, 3 runs (16 atoms, spin-polarised): from 7 s (64 k-points, light settings) to 22 s (210 k-points) on 16 vCPUs (AMD EPYC), summing to 39 s.", "r²SCAN+U relaxation (8 atoms, 4×4×4 k-mesh, spin-polarised, 33 steps): 99 s on 4 vCPUs (AMD EPYC).", "r²SCAN+U relaxation, 4 runs (8 atoms, spin-polarised): from 11 s (120 k-points, 3 steps) to 38 s (90 k-points, 22 steps) on 16 vCPUs (AMD EPYC), summing to 88 s.", "r²SCAN+U single point with band energies, 3 runs (8 atoms, 420 k-points, spin-polarised): from 13 s (bands at 67 k-points) to 15 s (bands at 344 k-points) on 16 vCPUs, summing to 42 s.", "Together these used 73 vCPU-minutes."]}}